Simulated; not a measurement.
{"formula": "NiF2", "space_group": "P4_2/mnm", "property": "effective masses", "method": {"name": "r²SCAN+U without spin–orbit coupling or phonons, as the bare bands' conductivity masses, averaged over each edge's carriers at 300 K", "program": "The DFT code and BoltzTraP2 26.3.1", "known_error": "We have no test on magnets, whose masses depend strongly on the functional and the U."}, "notes": ["A carrier's mass is the harmonic mean over directions.", "The distance to the next band is the least at one k-point, among the states within 0.1 eV of the edge.", "The moments are held in their order, which a real crystal may have lost at 300 K. Another order, even of nearly the same energy, can halve or double a heavy mass.", "These masses can depend strongly on the U, and with the same U two codes differed by a quarter in one of our tests. Real carriers in such a crystal may hop as small polarons, which are left out.", "The remaining notes are on the crystal's structure and ground state.", "In our tests on five chlorides and bromides, the gap in r²SCAN with a U was up to 1.5 eV too narrow. We have tested no fluoride, whose gap may be several eV too narrow.", "r²SCAN+U can choose the wrong magnetic order, or give one to a crystal that really has none."], "values": {"electron_mass_mₑ": 2.5, "electron_masses_by_direction_mₑ": {"in the ab plane": 2.4, "along c": 2.8}, "electron_density_of_states_mass_mₑ": 2.4, "effective_density_of_conduction_states_at_300_K_per_cm3": 9.2e+19, "conduction_bottom_at": "M", "distance_to_the_next_conduction_band_of_its_spin_eV": 0.4, "hole_mass_mₑ": 2.4, "hole_masses_by_direction_mₑ": {"in the ab plane": 3.0, "along c": 1.8}, "hole_density_of_states_mass_mₑ": 7.3, "effective_density_of_valence_states_at_300_K_per_cm3": 4.9e+20, "valence_top_at": "Γ", "distance_to_the_next_valence_band_of_its_spin_eV": 0.07}, "structure": {"cell": {"a": 4.663, "c": 3.073}, "sites": [["Ni", "2a", 0, 0, 0], ["F", "4f", 0.303, 0.303, 0]], "relaxed_in": "r²SCAN+U (U = 2.4 eV on Ni)", "starting_structure": "a calculated one from the Materials Project"}, "ground_state": {"method": "r²SCAN+U", "program": "dft", "energy_above_hull_meV_per_atom": 0, "magnetic_order": "antiferromagnetic"}, "notes_on_the_results": {"notes": ["The valence band comes within 0.02 eV of its top at M too.", "The remaining notes are on the crystal's structure and ground state.", "The crystal's relaxation began in space group Pnnm with 6 atoms in the primitive cell, and ended within 0.03 Å of the higher symmetry of space group P4_2/mnm."]}, "run_times": {"this_property": ["r²SCAN+U single point with band energies, 5 runs (6 atoms, 540 k-points, spin-polarised): from 7 s (bands at 216 k-points) to 10 s (bands at 259 k-points) on 16 vCPUs (AMD EPYC), summing to 44 s.", "BoltzTraP2, band interpolation and Boltzmann transport (6 atoms, 10 bands, 729 irreducible k-points): 19 s on 4 vCPUs (Intel Xeon).", "Together these used 13 vCPU-minutes."]}}